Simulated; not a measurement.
{"formula": "Sr2Rh2As", "space_group": "C2/c", "property": "optical response and colour of a metal", "method": {"name": "r²SCAN", "program": "dft", "known_error": "In our tests on 21 metals, its reflectance near 633 nm missed the measured one by 4 percentage points in the median, but by 19 to 28 in copper, TiN and AuAl₂, and in an earlier test by 38 in VN."}, "notes": ["The spectrum is that of independent particles, without local fields or spin–orbit coupling. The free electrons' damping isn't calculated, but taken as 0.1 eV. The transitions between bands are smeared by 0.1 eV, and their lifetimes, which would smooth peaks and dips, are left out.", "A reflectance is a flat surface's at normal incidence, and the colour is that of its mirror reflection in daylight. They and ε are means over polarisations. The film is free-standing and has that mean ε, and the sunlight is AM1.5G. The sphere is far smaller than the wavelength, and a value for a range is a mean over photon energy.", "The lowest plasmon is taken as the first energy at which ε₁ rises through zero with an ε₂ under 2, or under 5 if that zero is sharp. The strongest peak of energy loss can lie far higher. Over 8 eV ε₁ often grazes zero, so the plasmon can be many eV wide, and another zero could have counted. Its energy hasn't been tested against measurement."], "values": {"unscreened_plasma_energy_of_free_electrons_eV": 1.69, "least_unscreened_plasma_energy_over_polarisations_eV": 1.16, "polarisation_of_plasmon_and_onset": "in the direction in which the crystal conducts best", "lowest_plasmon_eV": 11.2, "interband_onset_eV": null, "reflectance_percent": {"450 nm": 43, "550 nm": 50, "633 nm": 54, "650 nm": 54}, "permittivity_at_633_nm": {"ε1": 0.95, "ε2": 17}, "interband_ε2": {"0.5 eV": 24, "0.75 eV": 32, "1 eV": 32, "1.25 eV": 24, "1.5 eV": 19, "2 eV": 17, "3 eV": 9.9, "5 eV": 4.8}, "colour_CIELAB": {"L*": 76, "a*": 2, "b*": 8, "C*": 8}, "sunlight_absorbed_by_an_opaque_piece_percent": 50, "daylight_through_a_10_nm_film_percent": 32, "width_of_hyperbolic_range_eV": 0.0, "absorption_of_a_small_sphere_in_water_um2_per_um3": {"400 to 700 nm": 19, "700 to 1350 nm": 4.3}, "mean_interband_ε2_from_800_to_2500_nm": 27}, "structure": {"cell": {"a": 9.957, "b": 5.962, "c": 7.793, "beta": 101.78}, "sites": [["Sr", "8f", 0.1501, 0.1301, 0.1471], ["Rh", "8f", 0.1225, 0.368, 0.5043], ["As", "4e", 0, 0.5933, 0.25]], "relaxed_in": "r²SCAN", "starting_structure": "a calculated one from the Alexandria database"}, "ground_state": {"method": "r²SCAN", "program": "dft", "energy_above_hull_meV_per_atom": 64, "magnetic_order": "none"}, "notes_on_the_results": {"notes": ["The free electrons' plasma energy is 1.69 eV (2.3 at 18° from c, 1.4 at 30° from a and 1.2 along b). The plasmon is given for light polarised in the direction in which the crystal conducts best. That polarisation's ε₁ first rises through zero at 0.38 eV, but with an ε₂ of 69 that is too damped to count as a plasmon. The lowest zero that is sharp, or has little loss, is the plasmon at 11.20 eV.", "Up to 8 eV, the mean ε₂ of the transitions between bands has a local peak of 32 at 0.9 eV. For light polarised in the direction in which the crystal conducts best, the ε₂ of the transitions between bands is already over 1 at 0.3 eV, the lowest energy that is looked at, so no onset is given. A clear window, in which it stays under 1 just above the plasmon, is looked for only where the plasmon lies under 5 eV.", "At 633 nm, by axis, ε is −12 + 15i at 4° from c, 6.2 + 20i nearly perpendicular to the bc plane and 8.9 + 16i along b. Depending on the polarisation, the reflectance runs from 45 to 69%, a contrast of 24 points.", "The absorption of a small sphere of it in water has no strong, clear peak between 0.5 and 5 eV, but rises to 78 μm² per μm³ by 5 eV. The sphere's plasmon needs ε₁ near −3.5 and a small ε₂.", "From 1.01 eV to 3.78 eV, ε₁ is negative for one polarisation and positive for another, and that is the widest of several such stretches. But to count as hyperbolic it has to be larger in size than ε₂ in both, and no such range is 0.05 eV wide. Within that stretch it comes nearest at 1.84 eV, where ε is −13 + 19i at 5° from c and 11 + 16i along b."]}, "run_times": {"this_property": ["r²SCAN single point with independent-particle optics (10 atoms, 288 k-points, 174 bands, k·p interpolation between the k-points): 72 s on 16 vCPUs (AMD EPYC)."]}}